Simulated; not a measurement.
{"formula": "CrPd6Au2", "space_group": "P4_2/mnm", "property": "Bader charges", "method": {"name": "r²SCAN, with Bader's analysis of the density", "program": "our DFT code", "known_error": "In our tests on over 100 crystals, our DFT code's and VASP's mean charges of an element differed by 0.01 e in the median, and by about 0.3 e at most, in perchlorates, where our DFT code's match a calculation with all the electrons."}, "notes": ["A Bader charge is not an oxidation state: in a salt it's usually smaller, and in an alloy it also counts how the atoms share the space.", "Our own script averages the atoms' charges, and gives any maximum of the density on a bond between two like atoms of a non-metal or metalloid to those atoms.", "Electrons between the atoms, as in an electride, count as an atom's unless the density has a maximum there.", "The values leave out spin–orbit coupling.", "The remaining notes are on the crystal's structure and ground state.", "r²SCAN puts the magnetic metals Cr, Fe and Co too low in energy beside many of their compounds, so one that has been made can seem unstable, most of all where that element is among its competing phases.", "r²SCAN can give a metal moments that are too large, or that the real one lacks, and can choose the wrong order."], "values": {"mean_charges_e": {"Cr": 1.08, "Pd": -0.08, "Au": -0.31}, "mean_basin_volumes_Å3": {"Cr": 10.6, "Pd": 15.5, "Au": 17.6}}, "structure": {"cell": {"a": 8.352, "c": 3.976}, "sites": [["Cr", "2a", 0, 0, 0], ["Pd", "4f", 0.3365, 0.3365, 0], ["Pd", "8i", 0.0011, 0.3316, 0], ["Au", "4g", 0.3326, 0.6674, 0]], "relaxed_in": "r²SCAN", "starting_structure": "a guess, made by putting other elements into another crystal's structure, and relaxing or resizing it with learned potentials"}, "ground_state": {"method": "r²SCAN", "program": "our DFT code", "energy_above_hull_meV_per_atom": 4, "magnetic_order": "antiferromagnetic"}, "run_times": {"this_property": ["Our DFT code, r²SCAN single point with Bader charges (36 atoms, 200 k-points, spin-polarised): 4.2 min on 16 vCPUs (AMD EPYC)."]}}